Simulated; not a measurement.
{"formula": "Cs3Be2PaO6", "space_group": "P-3m1", "property": "band gap", "method": {"name": "HSE06, without phonons or spin–orbit coupling, but for the values that name the coupling", "program": "dft", "known_error": "In our three tests on gaps that end in an empty f level, HSE06 without spin–orbit coupling lay 0 to 1.1 eV above the measured optical gap."}, "notes": ["The change that spin–orbit coupling makes to the gap is from HSE06 made self-consistent with it.", "The remaining notes are on the crystal's structure and ground state.", "Few compounds of Pa have been made, so a missing competing phase is likelier than usual."], "values": {"band_gap_eV": 4.35, "gap_type": "direct", "valence_top_at": "Γ", "conduction_bottom_at": "Γ", "least_direct_gap_eV": 4.35, "band_gap_with_spin_orbit_eV": 4.35, "least_direct_gap_with_spin_orbit_eV": 4.35}, "structure": {"cell": {"a": 5.804, "c": 7.653}, "sites": [["Cs", "1a", 0, 0, 0], ["Cs", "2d", "1/3", "2/3", 0.2312], ["Be", "2d", "1/3", "2/3", 0.6657], ["Pa", "1b", 0, 0, 0.5], ["O", "6i", 0.1779, 0.8221, 0.6674]], "relaxed_in": "r²SCAN", "starting_structure": "a calculated one from the Alexandria database"}, "ground_state": {"method": "r²SCAN", "program": "dft", "energy_above_hull_meV_per_atom": 14, "band_gap_eV": 3.27, "band_gap_with_spin_orbit_eV": 3.27, "magnetic_order": "none"}, "run_times": {"this_property": ["HSE06 single point with band energies (12 atoms, 36 k-points, bands at 3 k-points): 23 s on 16 vCPUs (AMD EPYC).", "HSE06 single point (12 atoms, 18 k-points): 12 s on 16 vCPUs (Intel Xeon).", "HSE06+SOC single point (12 atoms, 18 k-points): 39 s on 16 vCPUs (AMD EPYC).", "Together these used 20 vCPU-minutes."]}}